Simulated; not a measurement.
{"material": "amorphous Sm₂O₃ on 4H-SiC", "family": "amorphous insulators on GaN and silicon carbide", "design": {"channel": "4H-SiC", "host": "Sm", "guest": null, "share": 0.4, "nitrogen": 0}, "what": "one cell of amorphous Sm₂O₃", "formula": "Sm38O57", "method": "Quenched from the melt with the learned potential PET-MAD, which also gave the vibrations, and relaxed with its cell in r²SCAN (our DFT code). The gap with vibrations is from one snapshot, so its difference from the gap at rest is noisy. A gap is at Γ. It passes over one filled level for every 20 anions, and up to as many empty ones that are spread over fewer than ten atoms. The optical permittivity is from r²SCAN in VASP.", "check_against_measurements": {"summary": "Barriers for holes were compared with 18 photoemission values from three groups, mostly of simple oxides on GaN. A change of insulator within one group's values was 0.63 eV off, against 1.03 eV for predicting no change, but among the metal oxides alone it was hardly better than predicting no change. Barriers for electrons failed the same check (1.6 eV off, no better than no change), and oxynitrides, the interface's own dipole and the other properties are unchecked.", "properties": {"barrier for holes": {"bar": "missed, with an error in a change of 0.63 eV, where 0.5 was allowed and predicting no change gives 1.03", "least_change_taken_as_resolved": "0.65 eV"}}, "failed": {"barrier for electrons": "an error in a change of 1.63 eV, against a bar of 0.50 and 1.60 for predicting no change"}}, "known_limit": "Against 12 measured cases on GaN and SiC, ten of this method's conduction edges were within about 0.8 eV, as often high as low. MgO's was about 3 eV too low, and that of an oxide of Al and Ti 1.5 eV too high. So a change in the barrier for electrons between insulators was no better than predicting none. Where our DFT code holds a lanthanide's 4f shell in the core, it uses pslibrary's PAW files with an added f projector. That projector was set by agreement with VASP, so a repeat in VASP isn't wholly independent.", "caveats": ["The learned potential treated Sm as Y. DFT has Sm with its 4f shell in the core, so the edges leave out any 4f levels.", "By our own rule, a cell is partly crystallised if its cations' strongest Bragg peak is over half a perfect crystal's. Glassy ones have 0.15 to 0.4 of it, and some lie between.", "The hybrid's gaps of these glasses can miss those of real films by about 2 eV either way. Silica's is 9.9 eV against a measured 8.9 (Afanas'ev and Stesmans, 2000), and MgO's barriers on GaN are 2.3 eV for holes and 0.1 for electrons, against a measured 1.2 and 2.8 (Supardan and colleagues, 2019)."], "quench_ps": 14.4, "partly_crystallised": false, "density_g_cm3": 6.879, "optical_permittivity_zz": 3.911, "gap_ev": {"r2scan": 3.338, "hse06": 4.298, "dielectric_dependent_pbe0": 5.079, "dielectric_dependent_pbe0_with_vibrations": 4.97}, "cations": {"Sm": {"anions_around": 5.947, "median_bond_angstrom": 2.341}}, "largest_force_left_ev_angstrom": 0.019, "structure_from_learned_potential": {"lattice_angstrom": [[11.422, 0.0, 0.0], [0.0, 11.422, 0.0], [0.0, 0.0, 11.422]], "sites_fractional": [["O", 0.1485, 0.7277, 0.2075], ["Sm", 0.2394, 0.5985, 0.3107], ["Sm", 0.741, 0.0928, 0.8593], ["O", 0.6845, 0.4769, 0.1617], ["Sm", 0.7211, 0.1843, 0.5723], ["Sm", 0.1842, 0.1233, 0.4057], ["O", 0.0384, 0.5126, 0.6421], ["O", 0.3334, 0.2031, 0.5253], ["O", 0.8699, 0.9501, 0.231], ["O", 0.0744, 0.1887, 0.2746], ["Sm", 0.574, 0.1113, 0.116], ["O", 0.5766, 0.2655, 0.462], ["Sm", 0.9774, 0.3863, 0.4953], ["O", 0.8872, 0.3444, 0.3382], ["Sm", 0.0588, 0.6258, 0.0642], ["Sm", 0.069, 0.8942, 0.2226], ["Sm", 0.2511, 0.8447, 0.5099], ["O", 0.5869, 0.0135, 0.532], ["Sm", 0.9975, 0.8997, 0.8469], ["O", 0.1363, 0.6874, 0.4704], ["Sm", 0.7134, 0.8417, 0.673], ["Sm", 0.5524, 0.8452, 0.9616], ["O", 0.8252, 0.3556, 0.6201], ["O", 0.8761, 0.5616, 0.4622], ["O", 0.0975, 0.3001, 0.803], ["O", 0.6757, 0.7353, 0.3194], ["O", 0.6433, 0.5048, 0.4064], ["O", 0.8133, 0.0384, 0.6846], ["Sm", 0.046, 0.3796, 0.2247], ["O", 0.3592, 0.752, 0.3593], ["Sm", 0.3432, 0.3666, 0.138], ["O", 0.0017, 0.808, 0.0236], ["O", 0.1903, 0.4878, 0.1406], ["O", 0.7052, 0.7232, 0.0476], ["O", 0.3309, 0.4542, 0.7117], ["O", 0.8574, 0.263, 0.8743], ["O", 0.4507, 0.2311, 0.23], ["O", 0.9488, 0.5481, 0.9148], ["Sm", 0.4719, 0.0513, 0.6903], ["Sm", 0.0161, 0.1896, 0.9513], ["Sm", 0.5636, 0.3464, 0.8412], ["Sm", 0.5182, 0.6524, 0.4017], ["O", 0.6053, 0.1915, 0.7274], ["O", 0.4467, 0.5017, 0.2259], ["O", 0.1322, 0.0467, 0.8579], ["Sm", 0.7198, 0.5221, 0.5804], ["O", 0.3115, 0.7091, 0.6416], ["Sm", 0.7759, 0.6397, 0.8861], ["Sm", 0.2699, 0.3563, 0.863], ["O", 0.0626, 0.1661, 0.5546], ["O", 0.1367, 0.4417, 0.3953], ["O", 0.8156, 0.0874, 0.4323], ["O", 0.5551, 0.6731, 0.8684], ["O", 0.4517, 0.7454, 0.0968], ["O", 0.296, 0.9873, 0.6395], ["Sm", 0.7722, 0.3462, 0.0453], ["Sm", 0.9396, 0.4128, 0.7793], ["O", 0.4369, 0.993, 0.0347], ["O", 0.9398, 0.2738, 0.102], ["O", 0.5744, 0.9302, 0.7846], ["Sm", 0.7914, 0.5803, 0.29], ["O", 0.8096, 0.8348, 0.8478], ["O", 0.9069, 0.0333, 0.9545], ["O", 0.3249, 0.993, 0.3725], ["Sm", 0.5952, 0.362, 0.2901], ["Sm", 0.1946, 0.1371, 0.6927], ["Sm", 0.9634, 0.6952, 0.5695], ["O", 0.809, 0.649, 0.6938], ["Sm", 0.2745, 0.0705, 0.9876], ["O", 0.7072, 0.2257, 0.2005], ["O", 0.2135, 0.9737, 0.1366], ["O", 0.6761, 0.9868, 0.0141], ["Sm", 0.4649, 0.6247, 0.7115], ["O", 0.6337, 0.2261, 0.9706], ["Sm", 0.8789, 0.163, 0.2664], ["O", 0.588, 0.6955, 0.5819], ["Sm", 0.4358, 0.3633, 0.5591], ["O", 0.6905, 0.4675, 0.914], ["O", 0.0908, 0.949, 0.4119], ["O", 0.8296, 0.8409, 0.5136], ["O", 0.558, 0.985, 0.2681], ["Sm", 0.8205, 0.8774, 0.0583], ["Sm", 0.3787, 0.8837, 0.2101], ["Sm", 0.9504, 0.9956, 0.5462], ["Sm", 0.7186, 0.9143, 0.367], ["O", 0.3756, 0.5177, 0.4693], ["Sm", 0.546, 0.5815, 0.0624], ["O", 0.3519, 0.1936, 0.8058], ["O", 0.9445, 0.5451, 0.1801], ["O", 0.5649, 0.4524, 0.6758], ["O", 0.0327, 0.8598, 0.6626], ["Sm", 0.2169, 0.5536, 0.5837], ["O", 0.4261, 0.4217, 0.9726], ["Sm", 0.4751, 0.1033, 0.3997], ["O", 0.2209, 0.2495, 0.0269]]}, "structure_after_r2scan": {"lattice_angstrom": [[11.692, 0.039, 0.527], [0.039, 11.484, -0.211], [0.527, -0.211, 11.94]], "sites_fractional": [["O", 0.0993, 0.6999, 0.2093], ["Sm", 0.2402, 0.6145, 0.2911], ["Sm", 0.751, 0.1017, 0.862], ["O", 0.659, 0.4822, 0.1823], ["Sm", 0.7206, 0.1852, 0.5804], ["Sm", 0.1846, 0.1336, 0.394], ["O", 0.0547, 0.4917, 0.6016], ["O", 0.3188, 0.2162, 0.5227], ["O", 0.863, 0.9529, 0.2295], ["O", 0.0417, 0.2183, 0.3121], ["Sm", 0.5673, 0.1224, 0.126], ["O", 0.5751, 0.2674, 0.4858], ["Sm", 0.9816, 0.377, 0.4572], ["O", 0.8731, 0.373, 0.309], ["Sm", 0.0442, 0.6195, 0.0366], ["Sm", 0.0534, 0.8843, 0.2313], ["Sm", 0.2483, 0.8545, 0.5134], ["O", 0.5903, 0.0112, 0.5351], ["Sm", 0.0152, 0.8891, 0.8345], ["O", 0.1557, 0.6747, 0.4646], ["Sm", 0.7285, 0.8323, 0.6778], ["Sm", 0.5556, 0.8445, 0.9692], ["O", 0.8385, 0.3481, 0.6002], ["O", 0.8848, 0.5575, 0.4495], ["O", 0.1106, 0.3058, 0.8021], ["O", 0.6687, 0.736, 0.336], ["O", 0.6421, 0.5136, 0.4163], ["O", 0.8043, 0.0304, 0.6814], ["Sm", 0.04, 0.3719, 0.1806], ["O", 0.3609, 0.7556, 0.3559], ["Sm", 0.3196, 0.3569, 0.1606], ["O", 0.013, 0.8162, 0.0125], ["O", 0.1756, 0.4792, 0.054], ["O", 0.7066, 0.7324, 0.046], ["O", 0.3218, 0.4993, 0.7405], ["O", 0.8652, 0.2681, 0.8674], ["O", 0.425, 0.2273, 0.2518], ["O", 0.959, 0.5583, 0.8773], ["Sm", 0.4828, 0.0353, 0.703], ["Sm", 0.0201, 0.187, 0.936], ["Sm", 0.5652, 0.3468, 0.8617], ["Sm", 0.5091, 0.6651, 0.4403], ["O", 0.6101, 0.1823, 0.7463], ["O", 0.417, 0.5047, 0.2276], ["O", 0.149, 0.039, 0.8569], ["Sm", 0.722, 0.5167, 0.5785], ["O", 0.3524, 0.7145, 0.6009], ["Sm", 0.7753, 0.6347, 0.8827], ["Sm", 0.2617, 0.3871, 0.8883], ["O", 0.0751, 0.1602, 0.5583], ["O", 0.1739, 0.4263, 0.3032], ["O", 0.8233, 0.0886, 0.4399], ["O", 0.5608, 0.6618, 0.8854], ["O", 0.4409, 0.7485, 0.0999], ["O", 0.315, 0.9911, 0.6407], ["Sm", 0.7701, 0.3574, 0.0654], ["Sm", 0.9565, 0.4069, 0.7537], ["O", 0.4324, 0.0028, 0.0425], ["O", 0.9285, 0.2398, 0.0992], ["O", 0.5567, 0.8905, 0.783], ["Sm", 0.7887, 0.5719, 0.2896], ["O", 0.8186, 0.8309, 0.8436], ["O", 0.9128, 0.0285, 0.9305], ["O", 0.3253, 0.9948, 0.3904], ["Sm", 0.5547, 0.3807, 0.3159], ["Sm", 0.2108, 0.1529, 0.6856], ["Sm", 0.9733, 0.6849, 0.5544], ["O", 0.8195, 0.6405, 0.6872], ["Sm", 0.2578, 0.0531, 0.0098], ["O", 0.6848, 0.2398, 0.2208], ["O", 0.2113, 0.9732, 0.1694], ["O", 0.6769, 0.9938, 0.0121], ["Sm", 0.4713, 0.6394, 0.7326], ["O", 0.641, 0.2322, 0.985], ["Sm", 0.8574, 0.1707, 0.2709], ["O", 0.6055, 0.6908, 0.599], ["Sm", 0.4358, 0.3489, 0.6082], ["O", 0.686, 0.4696, 0.9411], ["O", 0.0938, 0.9496, 0.4028], ["O", 0.843, 0.8348, 0.5071], ["O", 0.5605, 0.9901, 0.2742], ["Sm", 0.8235, 0.8862, 0.0526], ["Sm", 0.3897, 0.8953, 0.2249], ["Sm", 0.9558, 0.9981, 0.5451], ["Sm", 0.7185, 0.9141, 0.378], ["O", 0.4012, 0.487, 0.482], ["Sm", 0.5372, 0.5762, 0.0729], ["O", 0.3662, 0.2412, 0.7712], ["O", 0.9127, 0.514, 0.127], ["O", 0.5692, 0.4583, 0.6996], ["O", 0.0545, 0.8566, 0.6424], ["Sm", 0.2425, 0.5549, 0.5805], ["O", 0.4228, 0.4088, 0.9925], ["Sm", 0.4732, 0.1069, 0.4186], ["O", 0.2004, 0.2372, 0.0404]]}, "run_times": ["r²SCAN and HSE06 on the channel's crystal in our DFT code (8 atoms): 8 s on 16 vCPUs (Intel Xeon).", "melt, quench and vibrations of the glass with PET-MAD, 6 runs (95 atoms): 1,280 to 1,773 s each on 4 vCPUs (AMD EPYC).", "r²SCAN relaxation of the glass in our DFT code, 6 runs (95 atoms): 160 to 521 s each on 16 vCPUs (AMD EPYC, Intel Xeon).", "levels of the glass in our DFT code, once with HSE06 and twice with dielectric-dependent PBE0, 6 runs (95 atoms): 225 to 435 s each on 16 vCPUs (AMD EPYC, Intel Xeon).", "melt and quench of the insulator on the channel with PET-MAD, 10 runs (270 atoms): 891 to 1,647 s each on 16 vCPUs (AMD EPYC, Intel Xeon).", "r²SCAN relaxation of the stack in our DFT code, 10 runs (366 atoms): 288 to 755 s each on 16 vCPUs (AMD EPYC, Intel Xeon)."]}